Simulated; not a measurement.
{"formula": "MoO(P2O7)", "space_group": "Pnma", "property": "band gap", "method": {"name": "HSE06, without phonons or spin–orbit coupling, but for the values that name the coupling", "program": "dft", "known_error": "In our tests on 25 oxides of early transition metals to which it gave 2 to 4 eV, HSE06 missed the measured gap, mostly an edge of absorption, by 0.4 eV on average, and was usually too wide."}, "values": {"band_gap_eV": 2.26, "gap_type": "direct", "valence_top_at": "Γ", "conduction_bottom_at": "Γ", "least_direct_gap_eV": 2.26, "band_gap_with_spin_orbit_eV": 2.26}, "structure": {"cell": {"a": 10.708, "b": 5.213, "c": 9.882}, "sites": [["Mo", "4c", 0.1951, 0.25, 0.1257], ["P", "4c", 0.0025, 0.25, 0.8232], ["P", "4c", 0.1288, 0.25, 0.5447], ["O", "4c", 0.0241, 0.25, 0.4512], ["O", "4c", 0.075, 0.25, 0.9517], ["O", "4c", 0.0992, 0.25, 0.7033], ["O", "4c", 0.2863, 0.25, 0.2618], ["O", "8d", 0.0793, 0.512, 0.1949], ["O", "8d", 0.2192, 0.0159, 0.5309]], "relaxed_in": "r²SCAN", "starting_structure": "a calculated one from the Alexandria database"}, "ground_state": {"method": "r²SCAN", "program": "dft", "energy_above_hull_meV_per_atom": 22, "band_gap_eV": 1.3, "magnetic_order": "none"}, "notes_on_the_results": {"notes": ["Spin–orbit coupling doesn't change the gap in r²SCAN on this structure, and so is taken not to change HSE06's.", "The remaining notes are on the crystal's structure and ground state.", "The crystal's relaxation began in space group P2_12_12_1 with 44 atoms in the primitive cell, and ended within 0.03 Å of the higher symmetry of space group Pnma.", "The crystal lies 22 meV per atom above another structure of this formula, one from the Materials Project in space group P2_12_12."]}, "run_times": {"this_property": ["HSE06 single point with band energies (44 atoms, 45 k-points, bands at 3 k-points): 50 s on 32 vCPUs (Intel Xeon).", "r²SCAN+SOC single point with band energies (44 atoms, 24 k-points, with a search for the band edges over many further k-points): 46 s on 16 vCPUs (Intel Xeon).", "Together these used 39 vCPU-minutes.", "Of these, the runs added for a study of the band edges with spin–orbit coupling (methods run: r²SCAN+SOC) used 12 vCPU-minutes.", "A calculation may also rest on runs that weren't added for it."]}}